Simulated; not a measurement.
{"formula": "Ni2SbTe2", "space_group": "P6_3/mmc", "property": "phonon-limited electrical resistivity", "method": {"name": "Harmonic phonons and their coupling to the electrons by linear response in PBEsol, with spin–orbit coupling, and then the Boltzmann equation, whose result our own script scales to the converged plasma energy", "program": "dft", "known_error": "In our tests on 16 heavy metals it gave 0.6 to 1.3 times the measured resistivities, and typically 0.85 times."}, "notes": ["The mesh of phonons stands for a supercell 12 Å wide. The electrons' smearing of 0.4 eV, with which the phonons were calculated, can hide a weak charge-density wave. For the sums over the Fermi surface, the phonons and their coupling were interpolated onto a much denser mesh.", "The resistivity that is given without an axis is the inverse of the conductivity's mean over directions, the mean free path is a mean too, and the plasma energy a root mean square.", "Spin fluctuations are left out, and if they are strong here they would add to the resistivity.", "In our tests on 19 superconductors, which were without spin–orbit coupling, λ in PBEsol missed the value inferred from experiment by a factor of 1.4 on average.", "It's in PBEsol since we don't run r²SCAN's linear response with spin–orbit coupling."], "caution": "Some of these results are doubtful; see the notes after them.", "structure": {"cell": {"a": 3.889, "c": 15.902}, "sites": [["Ni", "4e", 0, 0, 0.1675], ["Sb", "2c", "1/3", "2/3", 0.25], ["Te", "4f", "1/3", "2/3", 0.5914]], "relaxed_in": "r²SCAN+rVV10", "starting_structure": "a measured one from the Crystallography Open Database"}, "values": {"resistivity_300K_microohm_cm": 21, "resistivity_by_axis_300K_microohm_cm": {"a": 18, "c": 34}, "resistivity_rise_300K_percent_per_K": 0.35, "resistivity_77K_microohm_cm": 3.8, "resistivity_of_8nm_wire_along_best_of_three_axes_300K_microohm_cm": 35, "current_weighted_mean_free_path_300K_nm": 8.6, "drude_lifetime_300K_fs": 16, "electronic_thermal_conductivity_by_wiedemann_franz_300K_W_per_m_K": 35, "plasma_energy_eV": 3.9, "plasma_energy_by_axis_eV": {"a": 4.2, "c": 3.0}, "root_mean_square_fermi_speed_1e6_m_per_s": 0.51, "states_of_both_spins_at_fermi_level_per_eV_per_atom": 0.44, "electron_phonon_coupling_lambda": 0.27, "transport_electron_phonon_coupling": 0.27, "phonon_energy_below_which_half_of_the_transport_coupling_lies_meV": 13, "phonon_energy_below_which_half_of_the_resistivity_at_77K_lies_meV": 11}, "ground_state": {"method": "r²SCAN+rVV10", "program": "dft", "energy_above_hull_meV_per_atom": 0, "magnetic_order": "none"}, "notes_on_the_results": {"notes": ["The values aren't for the structure given, but for the one to which it relaxes again in PBEsol without dispersion forces or spin–orbit coupling, where its volume is 3.4% smaller and its cell's proportions change by 3%.", "In μΩ cm, the resistivity is 1207 times the transport coupling, λ_tr, over the square of the plasma energy in eV, times 0.97 for how fully 300 K excites the phonons, and times 0.99 for the rest: the current favours the states that scatter least, and the bands change within kT of the Fermi level. The rise with temperature and the value at 77 K are by Ziman's formula, which at 77 K lay 10 to 80% above the full Boltzmann equation in our tests.", "The wire is a square one along a, the best of three directions at right angles, whose walls scatter every electron diffusely. Wires in other directions may differ: in our two tests on cubic metals, they gave up to 7% more in NiAl, and about twice as much in ReO₃.", "The mean free path isn't scaled to the converged plasma energy, and its convergence with the mesh for the Fermi surface wasn't checked. With an eighth of the points on the mesh for the Fermi surface, the resistivity comes out within 1%, and the wire's differs by under 1%. The full mesh's density of states is within 3% of the converged one. The phonons' own mesh wasn't refined. The phonons were calculated directly at none of the wavevectors that would double the primitive cell, so an instability there could be missed."]}, "run_times": {"this_property": ["PBEsol single point (10 atoms, 72 k-points): 12 s on 4 vCPUs (Intel Xeon).", "PBEsol relaxation (10 atoms, 300 k-points, 7 steps): 43 s on 4 vCPUs (Intel Xeon).", "PBEsol relaxation (10 atoms, 676 k-points, 2 steps): 11 s on 16 vCPUs (Intel Xeon).", "PBEsol+SOC DFPT electron–phonon coupling with its ground state, Boltzmann resistivity and Eliashberg equations (10 atoms, 243 k-points, 9-point q-mesh, 4,608-point fine k- and q-mesh): 93 min on 60 vCPUs (Intel Xeon).", "Together these used 94 vCPU-hours."]}}